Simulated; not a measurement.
{"formula": "Sr3Fe2CmO8", "space_group": "Amm2", "property": "band gap", "method": {"name": "HSE06, without phonons or spin–orbit coupling, but for the values that name the coupling", "program": "dft", "known_error": "We have no test on such magnets, and in our tests on four magnetic dioxides of actinides HSE06 missed the measured gap by 0.3 eV on average."}, "notes": ["Whether the gap is direct is judged in the zone of the magnetic cell, which is twice as large as the crystal's primitive cell and folds its bands.", "HSE06 can hold up moments and open a false gap in a compound that is really a metal, as many with one d electron or a mixed valence are.", "That is with the moments along c, and is only an estimate, since a magnet's band edges may be other states in the two methods.", "The remaining notes are on the crystal's structure and ground state.", "Nearly all the compounds of Cm from which the hull is built are copies of like elements' compounds, so a missing competing phase is likelier than usual.", "r²SCAN+U can choose the wrong magnetic order, or give one to a crystal that really has none."], "caution": "The crystal's structure or ground state is in some doubt; see the notes after the results.", "values": {"band_gap_eV": 1.01, "gap_type": "indirect", "least_direct_gap_eV": 1.18, "band_gap_with_spin_orbit_eV": 1.0, "sizes_of_the_largest_moments_within_atomic_spheres_μB": {"Cm": 6.34, "Fe": 3.86, "O": 0.19}}, "structure": {"cell": {"a": 5.406, "b": 5.396, "c": 12.675}, "sites": [["Sr", "2a", 0, 0, 0], ["Sr", "2a", 0, 0, 0.2911], ["Sr", "2b", 0.5, 0, 0.5], ["Fe", "2a", 0, 0, 0.6421], ["Fe", "2b", 0.5, 0, 0.1487], ["Cm", "2b", 0.5, 0, 0.786], ["O", "2a", 0, 0, 0.4875], ["O", "2a", 0, 0, 0.8045], ["O", "2b", 0.5, 0, 0.3099], ["O", "2b", 0.5, 0, 0.9641], ["O", "8f", 0.2586, 0.2519, 0.6481]], "relaxed_in": "r²SCAN+U (U = 2.5 eV on Fe)", "starting_structure": "a guess, made by putting other elements into another crystal's structure, with its cell estimated from like compounds, by learned potentials and a fit to DFT's volumes"}, "ground_state": {"method": "r²SCAN+U", "program": "dft", "energy_above_hull_meV_per_atom": 18, "band_gap_eV": 0.24, "band_gap_with_spin_orbit_eV": 0.23, "magnetic_order": "antiferromagnetic", "kind_of_order_is_decided_in_this_method": false}, "notes_on_the_results": {"notes": ["The gap with spin–orbit coupling is HSE06's, less the 0.01 eV that the coupling takes from the gap in r²SCAN+U on this structure.", "The coupling changes the ground state's gap by at most a third, and on average narrows its direct gaps by under a third of the least one, so the bands are taken not to be inverted by it.", "The remaining notes are on the crystal's structure and ground state.", "The magnetic order is undecided, since the lowest states are too close to rank with confidence."]}, "run_times": {"this_property": ["HSE06 single point with band energies, 2 runs (28 atoms, 18 k-points, spin-polarised): 9.1 min (bands at 4 k-points) and 10 min (bands at 8 k-points) on 16 vCPUs (Intel Xeon)."]}}